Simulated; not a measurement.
{"formula": "CsCr2SnO8", "space_group": "C2/m", "property": "magnetic ordering temperature, exchange couplings and magnons", "method": {"name": "r²SCAN linear response, with a classical Monte Carlo", "program": "The DFT code and UppASD 6.0.2"}, "notes": ["These values belong to the calculated collinear order, which may well not be the real one, and another order would have others.", "The spins are turned slightly, with all the electrons free to relax, and the energy is mapped on E = −Σ J e·e over pairs of unit vectors, so a positive J favours parallel spins.", "The response leaves out the U with which the crystal was relaxed.", "The Curie–Weiss temperature is much rougher than an ordering temperature, and can have the wrong sign where couplings compete.", "A coupling's neighbours are the number of such pairs that an atom of its first site has, on average.", "The values leave out spin–orbit coupling.", "The remaining notes are on the crystal's structure and ground state.", "r²SCAN+U can choose the wrong magnetic order, or give one to a crystal that really has none."], "caution": "Some of these results are doubtful; see the notes after them.", "structure": {"cell": {"a": 8.75, "b": 5.62, "c": 8.603, "beta": 97.34}, "sites": [["Cs", "2a", 0, 0, 0], ["Cr", "4i", 0.3835, 0, 0.6915], ["Sn", "2c", 0, 0, 0.5], ["O", "4i", 0.2347, 0, 0.5475], ["O", "4i", 0.324, 0, 0.8596], ["O", "8j", 0.0102, 0.2523, 0.3283]], "relaxed_in": "r²SCAN+U (U = 1 eV on Cr)", "starting_structure": "a calculated one from the Alexandria database"}, "values": {"curie_temperature_K": 53, "mean_field_temperature_K": 128, "curie_weiss_temperature_K": 128, "model_keeps_the_order": true, "magnon_bandwidth_meV": 230, "spin_wave_stiffness_meV_Å2": 114, "exchange_stiffness_pJ_per_m": 0.22, "mean_spins_with_what_they_induce_μB": {"Cr": 0.5}, "chief_couplings": [{"pair": "Cr–Cr", "distance_Å": 4.09, "neighbours": 1, "J_meV": 15.5}, {"pair": "Cr–Cr", "distance_Å": 4.72, "neighbours": 2, "J_meV": 6.2}, {"pair": "Cr–Cr", "distance_Å": 5.2, "neighbours": 4, "J_meV": 0.9}, {"pair": "Cr–Cr", "distance_Å": 5.62, "neighbours": 2, "J_meV": 3.1}, {"pair": "Cr–Cr", "distance_Å": 6.95, "neighbours": 2, "J_meV": -1.0}, {"pair": "Cr–Cr", "distance_Å": 7.82, "neighbours": 2, "J_meV": 0.05}, {"pair": "Cr–Cr", "distance_Å": 8.08, "neighbours": 2, "J_meV": -0.36}]}, "ground_state": {"method": "r²SCAN+U", "program": "dft", "energy_above_hull_meV_per_atom": 79, "magnetic_order": "ferromagnetic", "kind_of_order_is_decided_in_this_method": false}, "notes_on_the_results": {"notes": ["An oxide or a halide without a gap is often a false metal, whose couplings can be far from the real crystal's.", "In this calculation it is a metal.", "All of one atom's couplings add up to: Cr +33.1 meV. The model fades them out between 12 and 24 Å, and each sum is of the faded ones, though the chief couplings are given whole.", "In the model this order is stable against every small turn, so no spiral, canting or other order lies lower.", "Moments this small change their size as they turn, which the model leaves out, so the temperatures may be wrong by a factor of two or more.", "The magnons are from linear spin-wave theory without anisotropy. Their stiffness is the geometric mean of three principal values that run from 21 to 310 meV Å². The higher magnons would be broadened by the electrons' spin flips. The model holds these small moments at a fixed size, so its magnons may be far off.", "The response is on a k-mesh of 500 points, with a smearing of 0.1 eV.", "A metal's distant couplings converge slowly. In our test on 142 metals of up to 16 atoms, by the force theorem, a k-mesh 1.5 times as fine, with the couplings faded out by 36 Å, changed the mean-field temperature by a median 1%. It changed those stiffnesses and magnon speeds that we would give as values by a median 3%, and one in ten by over 14%, and it reversed the order's stability against small turns in 9 of the metals.", "The remaining notes are on the crystal's structure and ground state.", "The magnetic order is undecided, since the lowest states are too close to rank with confidence.", "The ground state's Fermi level lies about 0.5 eV above a gap of about 2.0 eV, with 1 electron between them for every 12 atoms.", "The crystal comes out as a metal with its U, which suits insulators: a U favours moments, and an order of charges or orbitals that would open a gap can be missed."]}, "run_times": {"this_property": ["r²SCAN single point (12 atoms, 72 k-points, spin-polarised, light settings): 30 s on 4 vCPUs (Intel Xeon).", "r²SCAN single point with exchange couplings (12 atoms, 500 k-points, spin-polarised): 7.7 min on 8 vCPUs (Intel Xeon).", "UppASD, classical Heisenberg Monte Carlo temperature scan with the model's ground state and spin waves (2 spins and 547 couplings per cell, supercells of some thousands of spins): 2.7 min on 2 vCPUs (AMD EPYC).", "Together these used 69 vCPU-minutes."]}}